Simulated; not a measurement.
{"material": "SrHfO₃/Sr₀.₅Pb₀.₅Zr₀.₂₅Ti₀.₇₅O₃ on KNbO₃(001)", "family": "junctions of perovskite oxides", "design": {"substrate": "KNbO3", "face": "001", "first": "SrHfO3", "second": "Sr0.5Pb0.5Zr0.25Ti0.75O3"}, "junction": "SrHfO₃/Sr₀.₅Pb₀.₅Zr₀.₂₅Ti₀.₇₅O₃ on KNbO₃(001)", "structure": "perovskite", "substrate": "KNbO₃", "face": "(001)", "method": {"program": "dft", "version": "0.2.0 for most permittivities and relaxations of superlattices", "settings": "PAW at 520 eV. Each layer is relaxed in r²SCAN as a strained bulk crystal. Its band edges are those of a dielectric-dependent hybrid, which is PBE0 with its share of exact exchange set once to the inverse of the layer's electronic permittivity in r²SCAN. r²SCAN adds the shifts from a finer k-mesh and from spin–orbit coupling. The potentials at the atoms of an r²SCAN superlattice line up the two layers, whose middles are held while the interfaces relax, and the barriers are the mean of its two interfaces'."}, "check_against_measurements": {"summary": "The barrier for holes was compared with five measured junctions (Schafranek et al., 2011; Treske et al., 2015; Baniecki et al., 2017; Kim et al., 2019; Hoffmann et al., 2026), which are too few for a verdict. Two of the five are photoemission values that their authors think 0.3 and 0.4 eV too small, and two more junctions were left out since laboratories disagree. Its mean error was 0.58 eV in a value, more than the measured values' mean size of 0.34 eV, and 0.43 eV in a change between two junctions, which beats predicting no change (0.73 eV) only through one of the five. Two barriers calculated as 1.1 eV were measured as 0.16 and 0.30 eV, and one calculated as −0.54 eV as 0.15 eV. HSE06, which hadn't been chosen beforehand, did better on the same five, with 0.37 eV in a value and 0.16 eV in a change. The barrier for electrons did worse than predicting no change, with a mean error of 1.2 eV on six junctions, whose values were derived from valence offsets and gaps, or from tunnelling fits that their authors call underestimates (Kim et al., 2017 and 2019; Cho et al., 2021). Alloys and the gaps are unchecked.", "properties": {"barrier for holes": {"bar": "missed, with too few cases, an error in a change of 0.43 eV, against a bar of 0.35 and 0.73 for predicting no change, and an error in a value of 0.58 eV, against a bar of 0.17", "least_change_taken_as_resolved": "0.75 eV"}}, "failed": {"barrier for electrons": "an error in a change of 0.83 eV, against a bar of 0.13 and 0.27 for predicting no change"}}, "warnings": "An alloy is one small ordered cell, the interfaces are undoped, and the atoms don't vibrate. Whether a layer could be grown, or would relax its strain, separate or take another structure, is untested. Each bulk layer keeps a centre of inversion, so a ferroelectric is calculated unpolarised. The superlattice's free planes can polarise. In five junctions with a titanate, barring their moves in the plane changed the r²SCAN line-up by up to 0.05 eV. Relaxed in the DFT code's r²SCAN, eleven alloys' lattice constants lay from 0.1% below to 0.8% above the interpolated ones, so an alloy's strains can be out by that much. Two B cations in equal amounts are in rock-salt order, whose gap may be far from a random alloy's. The layers share an AO plane at one interface and a BO₂ plane at the other, and the barriers are the mean of the two. Those planes leave no charge even where the cations' valences differ, so any electron gas is left out.", "definitions": "The barrier for electrons is the second layer's conduction edge less the first's, and that for holes is the first's valence edge less the second's. Of the four methods, the last is the result, and the only one that the check against measurements speaks of. The substrate only sets the lattice in the plane. Strain is positive under tension, against a lattice that in an alloy is interpolated linearly between calculated ones.", "barriers_from_the_first_layer_into_the_second_eV": {"r²SCAN": {"electrons": -2.181, "holes": -0.722}, "HSE06": {"electrons": -2.084, "holes": -1.056}, "dielectric-dependent hybrid": {"electrons": -2.367, "holes": -1.417}, "that hybrid with spin–orbit coupling": {"electrons": -2.299, "holes": -1.371}}, "calculated_alignment": "straddling (type I)", "layers": [{"material": "SrHfO₃", "is_an_ordered_model_of_an_alloy": false, "strains_along_the_cell_vectors_in_the_plane_percent": [-2.21, -2.21], "principal_strains_in_the_plane_percent": [-2.21, -2.21], "strain_along_the_growth_percent": 2.28, "mean_bonds_A": {"Hf–O": 2.067}, "mean_B_O_B_angles_degrees": {"in the plane": 153.2, "across the plane": 175.6}, "electronic_permittivity_r2scan": 4.1, "share_of_exact_exchange": 0.244, "orbitals_of_the_edges_r2scan": {"valence": {"O 2p": 0.98, "Hf 5p": 0.008, "Hf 4f": 0.01}, "conduction": {"O 2p": 0.033, "Hf 5d": 0.961}}, "gap_eV": {"r²SCAN": 4.688, "HSE06": 5.766, "dielectric-dependent hybrid": 6.456, "that hybrid with spin–orbit coupling": 6.318}, "structure_before_relaxing_A": {"symbols": ["O", "O", "O", "O", "O", "O", "O", "O", "O", "O", "O", "O", "Hf", "Hf", "Hf", "Hf", "Sr", "Sr", "Sr", "Sr"], "cell": [[5.652, 0.0, 0.0], [0.0, 5.652, 0.0], [0.0, 0.0, 8.284571]], "positions": [[1.2717, 1.5543, -0.207118], [4.0977, 1.2717, 0.207118], [1.5543, 4.3803, -0.207118], [4.3803, 4.0977, 0.207118], [0.282595, 0.0, 2.071143], [2.543405, 2.826, 2.071143], [1.5543, 1.2717, 4.349404], [4.3803, 1.5543, 3.935167], [1.2717, 4.0977, 4.349404], [4.0977, 4.3803, 3.935167], [-0.282595, 0.0, 6.213429], [3.108595, 2.826, 6.213429], [0.0, 0.0, 0.0], [2.826, 2.826, 0.0], [0.0, 0.0, 4.142286], [2.826, 2.826, 4.142286], [2.826, 0.0, 2.071143], [0.0, 2.826, 2.071143], [2.826, 0.0, 6.213429], [0.0, 2.826, 6.213429]]}, "structure_after_relaxing_A": {"symbols": ["O", "O", "O", "O", "O", "O", "O", "O", "O", "O", "O", "O", "Hf", "Hf", "Hf", "Hf", "Sr", "Sr", "Sr", "Sr"], "cell": [[5.652, 0.0, 0.0], [0.0, 5.652, 0.0], [0.0, -0.012774, 8.3606]], "positions": [[1.078001, 1.73524, 8.310459], [3.904001, 1.077986, 0.050141], [1.747999, 4.56124, 8.310459], [4.573999, 3.903986, 0.050141], [0.08092, -0.003193, 2.09015], [2.74508, 2.822807, 2.09015], [1.747999, 1.071599, 4.230442], [4.573999, 1.741627, 4.130159], [1.078001, 3.897599, 4.230442], [3.904001, 4.567627, 4.130159], [5.57108, -0.00958, 6.27045], [2.90692, 2.81642, 6.27045], [0.0, 0.0, -0.0], [2.826, 2.826, 0.0], [0.0, -0.006387, 4.1803], [2.826, 2.819613, 4.1803], [2.808159, -0.003193, 2.09015], [0.017841, 2.822807, 2.09015], [2.843841, -0.00958, 6.27045], [-0.017841, 2.81642, 6.27045]]}}, {"material": "Sr₀.₅Pb₀.₅Zr₀.₂₅Ti₀.₇₅O₃", "is_an_ordered_model_of_an_alloy": true, "strains_along_the_cell_vectors_in_the_plane_percent": [0.66, 0.66], "principal_strains_in_the_plane_percent": [0.66, 0.66], "strain_along_the_growth_percent": -0.17, "mean_bonds_A": {"Zr–O": 2.081, "Ti–O": 1.981}, "mean_B_O_B_angles_degrees": {"in the plane": 167.5, "across the plane": 167.9}, "electronic_permittivity_r2scan": 6.11, "share_of_exact_exchange": 0.164, "orbitals_of_the_edges_r2scan": {"valence": {"O 2p": 0.76, "Pb 6s": 0.236}, "conduction": {"Ti 3d": 0.995}}, "gap_eV": {"r²SCAN": 1.784, "HSE06": 2.626, "dielectric-dependent hybrid": 2.673, "that hybrid with spin–orbit coupling": 2.648}, "structure_before_relaxing_A": {"symbols": ["O", "O", "O", "O", "O", "O", "O", "O", "O", "O", "O", "O", "Zr", "Ti", "Ti", "Ti", "Sr", "Pb", "Sr", "Pb"], "cell": [[5.652, 0.0, 0.0], [0.0, 5.652, 0.0], [0.0, 0.0, 7.909768]], "positions": [[1.2717, 1.5543, -0.197739], [4.0977, 1.2717, 0.197739], [1.5543, 4.3803, -0.197739], [4.3803, 4.0977, 0.197739], [0.282607, 0.0, 1.977442], [2.543393, 2.826, 1.977442], [1.2717, 1.5543, 4.152624], [4.0977, 1.2717, 3.757145], [1.5543, 4.3803, 4.152624], [4.3803, 4.0977, 3.757145], [-0.282607, 0.0, 5.932326], [3.108607, 2.826, 5.932326], [0.0, 0.0, 0.0], [2.826, 2.826, 0.0], [0.0, 0.0, 3.954884], [2.826, 2.826, 3.954884], [2.826, 0.0, 1.977442], [0.0, 2.826, 1.977442], [2.826, 0.0, 5.932326], [0.0, 2.826, 5.932326]]}, "structure_after_relaxing_A": {"symbols": ["O", "O", "O", "O", "O", "O", "O", "O", "O", "O", "O", "O", "Zr", "Ti", "Ti", "Ti", "Sr", "Pb", "Sr", "Pb"], "cell": [[5.652, 0.0, 0.0], [0.0, 5.652, 0.0], [0.011063, -0.032737, 7.927247]], "positions": [[1.315543, 1.584052, 7.725317], [3.995878, 1.262016, 0.096302], [1.667185, 4.357247, 7.830945], [4.34752, 4.035211, 0.20193], [0.213565, 0.050089, 2.0584], [2.633677, 2.770191, 2.00601], [1.445322, 1.372421, 4.14006], [4.242672, 1.39766, 3.862339], [1.420391, 4.221603, 4.064907], [4.217741, 4.246842, 3.787187], [5.449498, -0.082826, 5.868846], [3.029386, 2.849072, 5.921237], [-0.0, 0.0, 0.0], [2.826, 2.826, 0.0], [0.005532, -0.016369, 3.963623], [2.831532, 2.809631, 3.963623], [2.82578, -0.03329, 2.035206], [-0.005466, 2.810895, 2.059194], [2.837283, 0.000553, 5.892041], [0.016529, 2.808368, 5.868053]]}}], "superlattice": {"thicknesses_A": {"Sr₀.₅Pb₀.₅Zr₀.₂₅Ti₀.₇₅O₃": 21.8, "SrHfO₃": 27.2}, "atoms_held": [1, 3, 6, 8, 11, 14, 17, 20, 23, 26, 29, 31, 34, 36, 39, 42, 45, 48, 51, 53, 56, 59, 63, 66, 70, 73, 76, 79, 82, 85, 89, 92, 95, 98, 102, 105, 108, 111, 115, 118], "structure_before_relaxing_A": {"symbols": ["O", "O", "O", "O", "O", "O", "O", "O", "O", "O", "O", "O", "O", "O", "O", "O", "O", "O", "O", "O", "O", "O", "O", "O", "O", "O", "O", "O", "O", "O", "O", "O", "O", "Zr", "Zr", "Zr", "Ti", "Ti", "Ti", "Ti", "Ti", "Ti", "Ti", "Ti", "Sr", "Sr", "Sr", "Pb", "Pb", "Pb", "Sr", "Sr", "Pb", "Pb", "Pb", "O", "O", "O", "O", "O", "O", "O", "O", "O", "O", "O", "O", "O", "O", "O", "O", "O", "O", "O", "O", "O", "O", "O", "O", "O", "O", "O", "O", "O", "O", "O", "O", "O", "O", "O", "O", "O", "O", "O", "Hf", "Hf", "Hf", "Hf", "Hf", "Hf", "Hf", "Hf", "Hf", "Hf", "Hf", "Hf", "Hf", "Sr", "Sr", "Sr", "Sr", "Sr", "Sr", "Sr", "Sr", "Sr", "Sr", "Sr", "Sr", "Sr"], "cell": [[5.652, 0.0, 0.0], [0.0, 5.652, 0.0], [0.030423, -0.131542, 48.971879]], "positions": [[1.334903, 1.485247, 48.769949], [1.315543, 1.584052, 7.725317], [1.326606, 1.551315, 15.652564], [4.006941, 1.229279, 8.023549], [4.018004, 1.196542, 15.950796], [1.686545, 4.258442, 48.875577], [1.667185, 4.357247, 7.830945], [1.678248, 4.32451, 15.758192], [4.358583, 4.002474, 8.129177], [4.369646, 3.969737, 16.056424], [0.213565, 0.050089, 2.0584], [0.224628, 0.017352, 9.985647], [0.235691, -0.015385, 17.912894], [2.633677, 2.770191, 2.00601], [2.64474, 2.737454, 9.933257], [2.655803, 2.704717, 17.860504], [1.445322, 1.372421, 4.14006], [1.456385, 1.339684, 12.067307], [1.467448, 1.306947, 19.994554], [4.242672, 1.39766, 3.862339], [4.253735, 1.364923, 11.789586], [4.264798, 1.332186, 19.716833], [1.420391, 4.221603, 4.064907], [1.431454, 4.188866, 11.992154], [1.442517, 4.156129, 19.919401], [4.217741, 4.246842, 3.787187], [4.228804, 4.214105, 11.714434], [4.239867, 4.181368, 19.641681], [5.449498, 5.569174, 5.868846], [5.460561, 5.536437, 13.796093], [3.029386, 2.849072, 5.921237], [3.040449, 2.816335, 13.848484], [3.051512, 2.783598, 21.775731], [-0.0, 0.0, 0.0], [0.011063, 5.619263, 7.927247], [0.022126, 5.586526, 15.854494], [2.837063, 2.793263, 7.927247], [2.848126, 2.760526, 15.854494], [0.005532, 5.635631, 3.963623], [0.016595, 5.602894, 11.89087], [0.027658, 5.570157, 19.818117], [2.831532, 2.809631, 3.963623], [2.842595, 2.776894, 11.89087], [2.853658, 2.744157, 19.818117], [2.82578, 5.61871, 2.035206], [2.836843, 5.585973, 9.962453], [2.847906, 5.553236, 17.8897], [5.646534, 2.810895, 2.059194], [5.657597, 2.778158, 9.986441], [0.01666, 2.745421, 17.913688], [2.837283, 0.000553, 5.892041], [2.848346, -0.032184, 13.819288], [0.016529, 2.808368, 5.868053], [0.027592, 2.775631, 13.7953], [0.038655, 2.742894, 21.722547], [1.108424, 1.654794, 23.839938], [1.108424, 1.64202, 32.200538], [1.108424, 1.629246, 40.561138], [3.934424, 0.984766, 23.94022], [3.934424, 0.971992, 32.30082], [3.934424, 0.959218, 40.66142], [3.904001, 1.077986, 0.050141], [1.778422, 4.480794, 23.839938], [1.778422, 4.46802, 32.200538], [1.778422, 4.455246, 40.561138], [4.604422, 3.810766, 23.94022], [4.604422, 3.797992, 32.30082], [4.604422, 3.785218, 40.66142], [4.573999, 3.903986, 0.050141], [0.111343, 5.555587, 25.980229], [0.111343, 5.542813, 34.340829], [0.111343, 5.530039, 42.701429], [2.775503, 2.729587, 25.980229], [2.775503, 2.716813, 34.340829], [2.775503, 2.704039, 42.701429], [1.778422, 0.978379, 28.120521], [1.778422, 0.965605, 36.481121], [1.778422, 0.952831, 44.841721], [4.604422, 1.648407, 28.020238], [4.604422, 1.635633, 36.380838], [4.604422, 1.622859, 44.741438], [1.108424, 3.804379, 28.120521], [1.108424, 3.791605, 36.481121], [1.108424, 3.778831, 44.841721], [3.934424, 4.474407, 28.020238], [3.934424, 4.461633, 36.380838], [3.934424, 4.448859, 44.741438], [5.601503, 5.561974, 21.799929], [5.601503, 5.5492, 30.160529], [5.601503, 5.536426, 38.521129], [5.601503, 5.523652, 46.881729], [2.937343, 2.7232, 30.160529], [2.937343, 2.710426, 38.521129], [2.937343, 2.697652, 46.881729], [0.030423, 5.55878, 23.890079], [0.030423, 5.546006, 32.250679], [0.030423, 5.533232, 40.611279], [2.856423, 2.73278, 23.890079], [2.856423, 2.720006, 32.250679], [2.856423, 2.707232, 40.611279], [2.826, 2.826, -0.0], [0.030423, 5.552393, 28.070379], [0.030423, 5.539619, 36.430979], [0.030423, 5.526845, 44.791579], [2.856423, 2.726393, 28.070379], [2.856423, 2.713619, 36.430979], [2.856423, 2.700845, 44.791579], [2.838582, 5.555587, 25.980229], [2.838582, 5.542813, 34.340829], [2.838582, 5.530039, 42.701429], [0.048264, 2.729587, 25.980229], [0.048264, 2.716813, 34.340829], [0.048264, 2.704039, 42.701429], [2.874264, 5.561974, 21.799929], [2.874264, 5.5492, 30.160529], [2.874264, 5.536426, 38.521129], [2.874264, 5.523652, 46.881729], [5.664582, 2.7232, 30.160529], [5.664582, 2.710426, 38.521129], [5.664582, 2.697652, 46.881729]]}, "structure_after_relaxing_A": {"symbols": ["O", "O", "O", "O", "O", "O", "O", "O", "O", "O", "O", "O", "O", "O", "O", "O", "O", "O", "O", "O", "O", "O", "O", "O", "O", "O", "O", "O", "O", "O", "O", "O", "O", "Zr", "Zr", "Zr", "Ti", "Ti", "Ti", "Ti", "Ti", "Ti", "Ti", "Ti", "Sr", "Sr", "Sr", "Pb", "Pb", "Pb", "Sr", "Sr", "Pb", "Pb", "Pb", "O", "O", "O", "O", "O", "O", "O", "O", "O", "O", "O", "O", "O", "O", "O", "O", "O", "O", "O", "O", "O", "O", "O", "O", "O", "O", "O", "O", "O", "O", "O", "O", "O", "O", "O", "O", "O", "O", "O", "Hf", "Hf", "Hf", "Hf", "Hf", "Hf", "Hf", "Hf", "Hf", "Hf", "Hf", "Hf", "Hf", "Sr", "Sr", "Sr", "Sr", "Sr", "Sr", "Sr", "Sr", "Sr", "Sr", "Sr", "Sr", "Sr"], "cell": [[5.652, 0.0, 0.0], [0.0, 5.652, 0.0], [0.030423, -0.131542, 48.971879]], "positions": [[1.142643, 1.585269, 48.732271], [1.315543, 1.584052, 7.725317], [1.365592, 1.52613, 15.667681], [4.006941, 1.229279, 8.023549], [4.034593, 1.190105, 15.938638], [1.791611, 4.427744, 48.871286], [1.667185, 4.357247, 7.830945], [1.698137, 4.318624, 15.767955], [4.358583, 4.002474, 8.129177], [4.398392, 3.952876, 15.996998], [0.159212, -0.122613, 2.05958], [0.224628, 0.017352, 9.985647], [0.195442, -0.103651, 17.927618], [2.671879, 2.746838, 2.05029], [2.64474, 2.737454, 9.933257], [2.839595, 2.716333, 17.868868], [1.445822, 1.29148, 4.118985], [1.456385, 1.339684, 12.067307], [1.518361, 1.276141, 19.928737], [4.246394, 1.332462, 3.909494], [4.253735, 1.364923, 11.789586], [4.294964, 1.274196, 19.78267], [1.436494, 4.15597, 4.094562], [1.431454, 4.188866, 11.992154], [1.514135, 4.144978, 19.897414], [4.191226, 4.188237, 3.826378], [4.228804, 4.214105, 11.714434], [4.308313, 4.160156, 19.72087], [5.453067, 5.462705, 5.873245], [5.460561, 5.536437, 13.796093], [3.038584, 2.814117, 5.949482], [3.040449, 2.816335, 13.848484], [3.035756, 2.760941, 21.778503], [0.003975, 0.015174, -0.055047], [0.011063, 5.619263, 7.927247], [0.008519, 5.603688, 15.870324], [2.837063, 2.793263, 7.927247], [2.819366, 2.770939, 15.828883], [-0.001398, 5.783355, 3.972224], [0.016595, 5.602894, 11.89087], [-0.068713, 5.613097, 19.847917], [2.827042, 2.918928, 3.998319], [2.842595, 2.776894, 11.89087], [2.681144, 2.746627, 19.813098], [2.804945, 5.683572, 2.098426], [2.836843, 5.585973, 9.962453], [2.78783, 5.575456, 17.905782], [5.657652, 2.987076, 2.071524], [5.657597, 2.778158, 9.986441], [-0.242397, 2.828893, 17.921657], [2.831536, 0.057872, 5.920784], [2.848346, -0.032184, 13.819288], [-0.026318, 2.932455, 5.902046], [0.027592, 2.775631, 13.7953], [-0.150236, 2.851515, 21.777994], [1.113677, 1.638256, 23.848243], [1.108424, 1.64202, 32.200538], [1.105868, 1.631718, 40.533831], [3.922372, 0.983004, 23.922962], [3.934424, 0.971992, 32.30082], [3.935333, 0.96148, 40.649414], [3.88862, 1.051584, 0.02543], [1.776721, 4.488812, 23.850141], [1.778422, 4.46802, 32.200538], [1.775747, 4.454102, 40.55231], [4.593915, 3.809654, 23.98328], [4.604422, 3.797992, 32.30082], [4.597435, 3.792244, 40.669593], [4.582823, 3.878678, 0.04578], [0.097832, 5.56796, 25.976415], [0.111343, 5.542813, 34.340829], [0.144451, 5.557287, 42.680308], [2.770314, 2.717155, 25.972121], [2.775503, 2.716813, 34.340829], [2.7488, 2.665279, 42.683613], [1.771502, 0.979578, 28.120557], [1.778422, 0.965605, 36.481121], [1.762929, 0.968354, 44.872119], [4.598636, 1.648621, 28.027056], [4.604422, 1.635633, 36.380838], [4.600448, 1.620816, 44.705977], [1.103407, 3.805377, 28.112749], [1.108424, 3.791605, 36.481121], [1.117726, 3.790412, 44.807562], [3.92941, 4.47374, 28.011885], [3.934424, 4.461633, 36.380838], [3.936754, 4.446914, 44.652947], [5.593303, 5.460204, 21.792956], [5.59836, 5.544662, 30.159143], [5.601503, 5.536426, 38.521129], [5.534835, 5.449439, 46.835923], [2.931259, 2.727492, 30.15814], [2.937343, 2.710426, 38.521129], [3.006872, 2.743321, 46.848072], [0.014217, 5.567917, 23.892012], [0.030423, 5.546006, 32.250679], [0.030563, 5.536884, 40.600268], [2.830658, 2.738272, 23.880514], [2.856423, 2.720006, 32.250679], [2.853194, 2.706874, 40.603189], [2.824628, 2.817816, -0.03733], [0.024534, 5.552849, 28.068727], [0.030423, 5.539619, 36.430979], [0.024837, 5.528482, 44.756715], [2.85105, 2.726318, 28.065608], [2.856423, 2.713619, 36.430979], [2.858868, 2.704643, 44.767218], [2.832169, 5.559759, 25.968471], [2.838582, 5.542813, 34.340829], [2.825598, 5.545893, 42.67965], [0.039402, 2.726256, 25.985799], [0.048264, 2.716813, 34.340829], [0.049577, 2.705509, 42.682404], [2.804528, 5.589866, 21.750019], [2.871949, 5.548981, 30.15776], [2.874264, 5.536426, 38.521129], [2.874725, 5.518686, 46.852887], [5.664237, 2.723899, 30.159154], [5.664582, 2.710426, 38.521129], [5.655472, 2.7238, 46.822286]]}}, "run_times": ["r²SCAN relaxation of a strained layer in the DFT code, 4 runs (20 atoms): 36 to 124 s each on 16 vCPUs (AMD EPYC, Intel Xeon).", "r²SCAN bands and permittivity of a strained layer in the DFT code, 2 runs (20 atoms): 158 to 442 s each on 16 vCPUs (AMD EPYC, Intel Xeon).", "r²SCAN, HSE06, dielectric-dependent hybrid and spin–orbit levels of a strained layer in the DFT code, 2 runs (20 atoms): 153 to 280 s each on 16 vCPUs (AMD EPYC, Intel Xeon).", "r²SCAN relaxation of the superlattice (120 atoms): 445 s on 16 vCPUs (Intel Xeon)."]}